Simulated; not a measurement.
{"series": "Cl atoms in place of O in amorphous InGaZnO₄ (cooled at 3 K/ps)", "what_changes": "the site, named by the metals about the O that was taken out", "about": "These values are gathered from the members' own records, and the series may have further members that aren't given here. A pair of members is compared in the methods that have both. The methods disagree on it if two put it in opposite orders, each by more than any stated margin, and it's otherwise too close to tell if one is within that margin. Signs are counted likewise. A percentage is null where the mean size is within the margin. Agreement between methods doesn't show that they're right.", "quantities": [{"quantity": "the level (+1/−1) from the conduction edge, in eV", "methods_and_checks": ["Plane-wave PAW DFT in our DFT code, in periodic amorphous cells of about 72 metal atoms that a learned potential quenched and r²SCAN relaxed. r²SCAN found the structures, and the hybrids are single points there. DD-PBE0 has 1/ε∞ of exact exchange, and HISS is a double range-separated hybrid. Each site is an O that was chosen at random, apart from its cell's others. \"HSE06, relaxed\" is no single point, but has each structure converged again in HSE06. At each charge DFT relaxed starting structures about the site. Where a first round of those gave a form of the wanted sort, with an even number of electrons, a learned potential proposed more. The lowest form of that sort was taken, which needn't be the lowest in the cell. Where hops were searched, it then settled, step by step, into any lower minimum that it reaches with its charge kept, either over less than 0.2 eV or, if that minimum is no hop away, by a way no higher than its lowest hop. The film wasn't annealed about it. At +1 it's the ion Cl⁻ at the chosen O's site, or within 2.5 Å of it. At −1, r²SCAN searched for a form that traps two further electrons on metals, of which one lies within 4.2 Å of that site or of the ion. Where there is none, or the level (+1/−1) lies over the conduction edge, it's a shallow donor as far as this search shows, and any such trap is at most metastable. Its starts had the ion at or beside its site, so that form and level are for an ion that has had no time to diffuse away. Parting into a neutral vacancy and a distant ion is often lower, and is estimated apart, where both were calculated. That adds the vacancy's formation energy to that of the added ion that is its cell's lowest in r²SCAN, with no interaction or barrier. Charge 0 wasn't searched, since all three traps of one electron that we tested gave it to the band in a larger cell. A formation energy has the Fermi level at the same method's conduction edge, counts Cl from ½Cl₂ and O from ½O₂ at rest, and has Kumagai and Oba's correction for a charge's images. A level (q/q′) is the Fermi level at which those charges' lowest forms tie. Unless they say otherwise, levels are counted from the same method's conduction edge in the perfect cell, with its atoms at rest, so a positive one is in the band. The valence edge is that cell's highest filled level, and a level under it means that the holes would rather be in the band. Two charges' forms may lie at different places, and what is calculated from both then includes the energy of that move. A site that has no such form, as one that traps nothing, has no value. At 30 sites of ten such defects in three compositions, r²SCAN's search was repeated with up to twice the starts and other random shakes. Of their 55 forms, 51 kept their energy within 0.05 eV. The other four differed by 0.3 to 0.5 eV (20 to 35% of r²SCAN's mean gap), two each way, so a search can miss a lower form. The two that fell were among the five traps beside F or Cl, so the level (+1/−1) may well be too high, there by 0.15 eV. In cells four times as large, relaxed again in r²SCAN at the lower cutoff and with no new search, 55 formation energies moved by 0.13 eV, and 39 levels by 0.12 (root mean squares; both about 9% of that gap). Those of charged added O, of two holes and of two trapped electrons moved by up to 0.5. At the same structures, 16 r²SCAN levels differed in VASP by 0.04 eV, and 47 formation energies by 0.08 (root mean squares; 3 and 6% of that gap). At 15 sites this defect's formation energy at +1 was higher there, by 0.13 eV (9%) on average, for a reason that we haven't traced. From each method's conduction edge, 27 two-electron levels of added O, and of N, F or Cl in an O's place, lay on average 0.60 eV higher in r²SCAN than in the RPA with G₀W₀'s edge, and 0.42 higher in HSE06 (20 and 14% of G₀W₀'s gap). DD-PBE0's and HISS's differed from the RPA's by 2 and 4% of it (root mean squares). No energy or level of this defect in an amorphous film was compared with a measurement, so those and their trends with composition are unchecked. In crystals, the enthalpies of making ZnCl₂, GaCl₃ and InCl₃ from their metals' oxides and Cl₂, with O₂ given off, were compared with measured ones, at 298 K and with r²SCAN's harmonic modes. HSE06's were 0.06 eV off for each Cl (a root mean square; 25% of these small enthalpies), within our bar of 0.2 eV, r²SCAN's 28%, DD-PBE0's 24% and HISS's 9%. HSE06's changes between metals were off by 12% of the measured changes, within our bar of 50%. None has dispersion, which would lower these open crystals, so errors may cancel there. HSE06's gap of amorphous InGaZnO₄ is 21% under measured ones, and DD-PBE0's and HISS's are 8 to 9% over."], "members": [{"member": "cell 1, site 100 (Ga3)", "r²SCAN": 0.93, "HSE06": 0.79, "DD-PBE0": 0.4, "HISS": 0.48, "HSE06, relaxed": 0.76}, {"member": "cell 2, site 92 (In2Zn)", "note": "Its defect led to a lower form of the cell. A form of it settled lower while its hops were searched.", "r²SCAN": 1.07, "HSE06": 0.88, "DD-PBE0": 0.49, "HISS": 0.59, "HSE06, relaxed": 0.84}, {"member": "cell 3, site 72 (InGaZn2)", "r²SCAN": 1.13, "HSE06": 0.95, "DD-PBE0": 0.58, "HISS": 0.73, "HSE06, relaxed": 0.93}, {"member": "cell 4, site 88 (In2Ga)", "note": "Its charges' forms lie 3.0 Å apart.", "r²SCAN": 0.87, "HSE06": 0.68, "DD-PBE0": 0.29, "HISS": 0.41, "HSE06, relaxed": 0.65}, {"member": "cell 5, site 91 (InGaZn)", "note": "One of its forms is shallow in r²SCAN.", "HSE06": 0.76, "DD-PBE0": 0.36, "HISS": 0.41, "HSE06, relaxed": 0.73}, {"member": "cell 6, site 88 (In2Zn2)", "note": "Its charges' forms lie 3.3 Å apart. One of its forms is shallow in r²SCAN.", "r²SCAN": 0.9, "HSE06": 0.75, "DD-PBE0": 0.38, "HISS": 0.56, "HSE06, relaxed": 0.7}, {"member": "cell 7, site 114 (In3Zn)", "note": "One of its forms is shallow in r²SCAN.", "HSE06": 0.97, "DD-PBE0": 0.58, "HISS": 0.69, "HSE06, relaxed": 0.93}, {"member": "cell 8, site 93 (In2GaZn)", "r²SCAN": 0.91, "HSE06": 0.75, "DD-PBE0": 0.35, "HISS": 0.43, "HSE06, relaxed": 0.7}]}, {"quantity": "the formation energy at charge +1, in eV", "methods_and_checks": ["Plane-wave PAW DFT in our DFT code, in periodic amorphous cells of about 72 metal atoms that a learned potential quenched and r²SCAN relaxed. r²SCAN found the structures, and the hybrids are single points there. DD-PBE0 has 1/ε∞ of exact exchange, and HISS is a double range-separated hybrid. Each site is an O that was chosen at random, apart from its cell's others. \"HSE06, relaxed\" is no single point, but has each structure converged again in HSE06. At each charge DFT relaxed starting structures about the site. Where a first round of those gave a form of the wanted sort, with an even number of electrons, a learned potential proposed more. The lowest form of that sort was taken, which needn't be the lowest in the cell. Where hops were searched, it then settled, step by step, into any lower minimum that it reaches with its charge kept, either over less than 0.2 eV or, if that minimum is no hop away, by a way no higher than its lowest hop. The film wasn't annealed about it. At +1 it's the ion Cl⁻ at the chosen O's site, or within 2.5 Å of it. At −1, r²SCAN searched for a form that traps two further electrons on metals, of which one lies within 4.2 Å of that site or of the ion. Where there is none, or the level (+1/−1) lies over the conduction edge, it's a shallow donor as far as this search shows, and any such trap is at most metastable. Its starts had the ion at or beside its site, so that form and level are for an ion that has had no time to diffuse away. Parting into a neutral vacancy and a distant ion is often lower, and is estimated apart, where both were calculated. That adds the vacancy's formation energy to that of the added ion that is its cell's lowest in r²SCAN, with no interaction or barrier. Charge 0 wasn't searched, since all three traps of one electron that we tested gave it to the band in a larger cell. A formation energy has the Fermi level at the same method's conduction edge, counts Cl from ½Cl₂ and O from ½O₂ at rest, and has Kumagai and Oba's correction for a charge's images. A level (q/q′) is the Fermi level at which those charges' lowest forms tie. Unless they say otherwise, levels are counted from the same method's conduction edge in the perfect cell, with its atoms at rest, so a positive one is in the band. The valence edge is that cell's highest filled level, and a level under it means that the holes would rather be in the band. Two charges' forms may lie at different places, and what is calculated from both then includes the energy of that move. A site that has no such form, as one that traps nothing, has no value. At 30 sites of ten such defects in three compositions, r²SCAN's search was repeated with up to twice the starts and other random shakes. Of their 55 forms, 51 kept their energy within 0.05 eV. The other four differed by 0.3 to 0.5 eV (20 to 35% of r²SCAN's mean gap), two each way, so a search can miss a lower form. The two that fell were among the five traps beside F or Cl, so the level (+1/−1) may well be too high, there by 0.15 eV. In cells four times as large, relaxed again in r²SCAN at the lower cutoff and with no new search, 55 formation energies moved by 0.13 eV, and 39 levels by 0.12 (root mean squares; both about 9% of that gap). Those of charged added O, of two holes and of two trapped electrons moved by up to 0.5. At the same structures, 16 r²SCAN levels differed in VASP by 0.04 eV, and 47 formation energies by 0.08 (root mean squares; 3 and 6% of that gap). At 15 sites this defect's formation energy at +1 was higher there, by 0.13 eV (9%) on average, for a reason that we haven't traced. From each method's conduction edge, 27 two-electron levels of added O, and of N, F or Cl in an O's place, lay on average 0.60 eV higher in r²SCAN than in the RPA with G₀W₀'s edge, and 0.42 higher in HSE06 (20 and 14% of G₀W₀'s gap). DD-PBE0's and HISS's differed from the RPA's by 2 and 4% of it (root mean squares). No energy or level of this defect in an amorphous film was compared with a measurement, so those and their trends with composition are unchecked. In crystals, the enthalpies of making ZnCl₂, GaCl₃ and InCl₃ from their metals' oxides and Cl₂, with O₂ given off, were compared with measured ones, at 298 K and with r²SCAN's harmonic modes. HSE06's were 0.06 eV off for each Cl (a root mean square; 25% of these small enthalpies), within our bar of 0.2 eV, r²SCAN's 28%, DD-PBE0's 24% and HISS's 9%. HSE06's changes between metals were off by 12% of the measured changes, within our bar of 50%. None has dispersion, which would lower these open crystals, so errors may cancel there. HSE06's gap of amorphous InGaZnO₄ is 21% under measured ones, and DD-PBE0's and HISS's are 8 to 9% over."], "members": [{"member": "cell 1, site 100 (Ga3)", "note": "Its own metals are Ga3Zn.", "r²SCAN": 1.3, "HSE06": 1.59, "DD-PBE0": 1.97, "HISS": 2.06, "HSE06, relaxed": 1.62}, {"member": "cell 2, site 92 (In2Zn)", "note": "Its own metals are InZn. Its defect led to a lower form of the cell. A form of it settled lower while its hops were searched.", "r²SCAN": 0.66, "HSE06": 1.01, "DD-PBE0": 1.4, "HISS": 1.55, "HSE06, relaxed": 1.03}, {"member": "cell 3, site 72 (InGaZn2)", "note": "Its own metals are InGaZn.", "r²SCAN": 1.36, "HSE06": 1.69, "DD-PBE0": 2.06, "HISS": 2.07, "HSE06, relaxed": 1.7}, {"member": "cell 4, site 88 (In2Ga)", "r²SCAN": 2.09, "HSE06": 2.37, "DD-PBE0": 2.75, "HISS": 2.81, "HSE06, relaxed": 2.4}, {"member": "cell 5, site 91 (InGaZn)", "note": "Its own metals are InZn2.", "r²SCAN": 0.81, "HSE06": 1.07, "DD-PBE0": 1.43, "HISS": 1.35, "HSE06, relaxed": 1.1}, {"member": "cell 6, site 88 (In2Zn2)", "r²SCAN": 1.42, "HSE06": 1.7, "DD-PBE0": 2.08, "HISS": 2.08, "HSE06, relaxed": 1.74}, {"member": "cell 7, site 114 (In3Zn)", "r²SCAN": 1.79, "HSE06": 2.05, "DD-PBE0": 2.44, "HISS": 2.49, "HSE06, relaxed": 2.09}, {"member": "cell 8, site 93 (In2GaZn)", "r²SCAN": 2.78, "HSE06": 3.04, "DD-PBE0": 3.41, "HISS": 3.46, "HSE06, relaxed": 3.08}], "agreement": {"margin": 0.05, "all methods": {"on_each_member's_sign": {"agree": 8, "disagree": 0}, "on_each_pair's_order": {"agree": 24, "disagree": 1, "too_close_to_tell": 3}}, "HSE06 against r²SCAN": {"on_each_member's_sign": {"agree": 8, "disagree": 0}, "on_each_pair's_order": {"agree": 27, "disagree": 0, "too_close_to_tell": 1}, "mean_difference": 0.289, "mean_absolute_difference_as_percent_of_the_mean_size": 18.9, "mean_absolute_difference_in_changes_between_members_as_percent_of_their_mean_size": 4.7}, "DD-PBE0 against r²SCAN": {"on_each_member's_sign": {"agree": 8, "disagree": 0}, "on_each_pair's_order": {"agree": 26, "disagree": 0, "too_close_to_tell": 2}, "mean_difference": 0.666, "mean_absolute_difference_as_percent_of_the_mean_size": 43.7, "mean_absolute_difference_in_changes_between_members_as_percent_of_their_mean_size": 5.5}, "HISS against r²SCAN": {"on_each_member's_sign": {"agree": 8, "disagree": 0}, "on_each_pair's_order": {"agree": 24, "disagree": 1, "too_close_to_tell": 3}, "mean_difference": 0.708, "mean_absolute_difference_as_percent_of_the_mean_size": 46.4, "mean_absolute_difference_in_changes_between_members_as_percent_of_their_mean_size": 13.5}, "HSE06, relaxed against r²SCAN": {"on_each_member's_sign": {"agree": 8, "disagree": 0}, "on_each_pair's_order": {"agree": 27, "disagree": 0, "too_close_to_tell": 1}, "mean_difference": 0.319, "mean_absolute_difference_as_percent_of_the_mean_size": 20.9, "mean_absolute_difference_in_changes_between_members_as_percent_of_their_mean_size": 3.6}}}, {"quantity": "the formation energy at charge −1, in eV", "methods_and_checks": ["Plane-wave PAW DFT in our DFT code, in periodic amorphous cells of about 72 metal atoms that a learned potential quenched and r²SCAN relaxed. r²SCAN found the structures, and the hybrids are single points there. DD-PBE0 has 1/ε∞ of exact exchange, and HISS is a double range-separated hybrid. Each site is an O that was chosen at random, apart from its cell's others. \"HSE06, relaxed\" is no single point, but has each structure converged again in HSE06. At each charge DFT relaxed starting structures about the site. Where a first round of those gave a form of the wanted sort, with an even number of electrons, a learned potential proposed more. The lowest form of that sort was taken, which needn't be the lowest in the cell. Where hops were searched, it then settled, step by step, into any lower minimum that it reaches with its charge kept, either over less than 0.2 eV or, if that minimum is no hop away, by a way no higher than its lowest hop. The film wasn't annealed about it. At +1 it's the ion Cl⁻ at the chosen O's site, or within 2.5 Å of it. At −1, r²SCAN searched for a form that traps two further electrons on metals, of which one lies within 4.2 Å of that site or of the ion. Where there is none, or the level (+1/−1) lies over the conduction edge, it's a shallow donor as far as this search shows, and any such trap is at most metastable. Its starts had the ion at or beside its site, so that form and level are for an ion that has had no time to diffuse away. Parting into a neutral vacancy and a distant ion is often lower, and is estimated apart, where both were calculated. That adds the vacancy's formation energy to that of the added ion that is its cell's lowest in r²SCAN, with no interaction or barrier. Charge 0 wasn't searched, since all three traps of one electron that we tested gave it to the band in a larger cell. A formation energy has the Fermi level at the same method's conduction edge, counts Cl from ½Cl₂ and O from ½O₂ at rest, and has Kumagai and Oba's correction for a charge's images. A level (q/q′) is the Fermi level at which those charges' lowest forms tie. Unless they say otherwise, levels are counted from the same method's conduction edge in the perfect cell, with its atoms at rest, so a positive one is in the band. The valence edge is that cell's highest filled level, and a level under it means that the holes would rather be in the band. Two charges' forms may lie at different places, and what is calculated from both then includes the energy of that move. A site that has no such form, as one that traps nothing, has no value. At 30 sites of ten such defects in three compositions, r²SCAN's search was repeated with up to twice the starts and other random shakes. Of their 55 forms, 51 kept their energy within 0.05 eV. The other four differed by 0.3 to 0.5 eV (20 to 35% of r²SCAN's mean gap), two each way, so a search can miss a lower form. The two that fell were among the five traps beside F or Cl, so the level (+1/−1) may well be too high, there by 0.15 eV. In cells four times as large, relaxed again in r²SCAN at the lower cutoff and with no new search, 55 formation energies moved by 0.13 eV, and 39 levels by 0.12 (root mean squares; both about 9% of that gap). Those of charged added O, of two holes and of two trapped electrons moved by up to 0.5. At the same structures, 16 r²SCAN levels differed in VASP by 0.04 eV, and 47 formation energies by 0.08 (root mean squares; 3 and 6% of that gap). At 15 sites this defect's formation energy at +1 was higher there, by 0.13 eV (9%) on average, for a reason that we haven't traced. From each method's conduction edge, 27 two-electron levels of added O, and of N, F or Cl in an O's place, lay on average 0.60 eV higher in r²SCAN than in the RPA with G₀W₀'s edge, and 0.42 higher in HSE06 (20 and 14% of G₀W₀'s gap). DD-PBE0's and HISS's differed from the RPA's by 2 and 4% of it (root mean squares). No energy or level of this defect in an amorphous film was compared with a measurement, so those and their trends with composition are unchecked. In crystals, the enthalpies of making ZnCl₂, GaCl₃ and InCl₃ from their metals' oxides and Cl₂, with O₂ given off, were compared with measured ones, at 298 K and with r²SCAN's harmonic modes. HSE06's were 0.06 eV off for each Cl (a root mean square; 25% of these small enthalpies), within our bar of 0.2 eV, r²SCAN's 28%, DD-PBE0's 24% and HISS's 9%. HSE06's changes between metals were off by 12% of the measured changes, within our bar of 50%. None has dispersion, which would lower these open crystals, so errors may cancel there. HSE06's gap of amorphous InGaZnO₄ is 21% under measured ones, and DD-PBE0's and HISS's are 8 to 9% over."], "members": [{"member": "cell 1, site 100 (Ga3)", "note": "Its own metals are Ga2.", "r²SCAN": 3.15, "HSE06": 3.17, "HISS": 3.02, "HSE06, relaxed": 3.14}, {"member": "cell 2, site 92 (In2Zn)", "note": "Its defect led to a lower form of the cell.", "r²SCAN": 2.79, "DD-PBE0": 2.38, "HISS": 2.72, "HSE06, relaxed": 2.71}, {"member": "cell 3, site 72 (InGaZn2)", "note": "Its own metals are GaZn.", "r²SCAN": 3.63, "HSE06": 3.59, "DD-PBE0": 3.22, "HISS": 3.53, "HSE06, relaxed": 3.56}, {"member": "cell 4, site 88 (In2Ga)", "note": "Its own metals are InZn2.", "r²SCAN": 3.82, "HSE06": 3.74, "DD-PBE0": 3.34, "HISS": 3.63, "HSE06, relaxed": 3.71}, {"member": "cell 5, site 91 (InGaZn)", "note": "Its own metals are InGaZn2. One of its forms is shallow in r²SCAN.", "HSE06": 2.58, "DD-PBE0": 2.16, "HISS": 2.17, "HSE06, relaxed": 2.55}, {"member": "cell 6, site 88 (In2Zn2)", "note": "Its own metals are InGa. One of its forms is shallow in r²SCAN.", "HSE06": 3.19, "DD-PBE0": 2.83, "HISS": 3.2, "HSE06, relaxed": 3.14}, {"member": "cell 7, site 114 (In3Zn)", "note": "One of its forms is shallow in r²SCAN.", "HSE06": 3.99, "DD-PBE0": 3.61, "HISS": 3.86, "HSE06, relaxed": 3.94}, {"member": "cell 8, site 93 (In2GaZn)", "r²SCAN": 4.6, "HSE06": 4.53, "DD-PBE0": 4.12, "HISS": 4.31, "HSE06, relaxed": 4.49}]}, {"quantity": "the Fermi level at which the ion at charge +1 would take two electrons and part into a neutral vacancy and a distant ion, from the conduction edge, in eV", "methods_and_checks": ["Plane-wave PAW DFT in our DFT code, in periodic amorphous cells of about 72 metal atoms that a learned potential quenched and r²SCAN relaxed. r²SCAN found the structures, and the hybrids are single points there. DD-PBE0 has 1/ε∞ of exact exchange, and HISS is a double range-separated hybrid. Each site is an O that was chosen at random, apart from its cell's others. \"HSE06, relaxed\" is no single point, but has each structure converged again in HSE06. At each charge DFT relaxed starting structures about the site. Where a first round of those gave a form of the wanted sort, with an even number of electrons, a learned potential proposed more. The lowest form of that sort was taken, which needn't be the lowest in the cell. Where hops were searched, it then settled, step by step, into any lower minimum that it reaches with its charge kept, either over less than 0.2 eV or, if that minimum is no hop away, by a way no higher than its lowest hop. The film wasn't annealed about it. At +1 it's the ion Cl⁻ at the chosen O's site, or within 2.5 Å of it. At −1, r²SCAN searched for a form that traps two further electrons on metals, of which one lies within 4.2 Å of that site or of the ion. Where there is none, or the level (+1/−1) lies over the conduction edge, it's a shallow donor as far as this search shows, and any such trap is at most metastable. Its starts had the ion at or beside its site, so that form and level are for an ion that has had no time to diffuse away. Parting into a neutral vacancy and a distant ion is often lower, and is estimated apart, where both were calculated. That adds the vacancy's formation energy to that of the added ion that is its cell's lowest in r²SCAN, with no interaction or barrier. Charge 0 wasn't searched, since all three traps of one electron that we tested gave it to the band in a larger cell. A formation energy has the Fermi level at the same method's conduction edge, counts Cl from ½Cl₂ and O from ½O₂ at rest, and has Kumagai and Oba's correction for a charge's images. A level (q/q′) is the Fermi level at which those charges' lowest forms tie. Unless they say otherwise, levels are counted from the same method's conduction edge in the perfect cell, with its atoms at rest, so a positive one is in the band. The valence edge is that cell's highest filled level, and a level under it means that the holes would rather be in the band. Two charges' forms may lie at different places, and what is calculated from both then includes the energy of that move. A site that has no such form, as one that traps nothing, has no value. At 30 sites of ten such defects in three compositions, r²SCAN's search was repeated with up to twice the starts and other random shakes. Of their 55 forms, 51 kept their energy within 0.05 eV. The other four differed by 0.3 to 0.5 eV (20 to 35% of r²SCAN's mean gap), two each way, so a search can miss a lower form. The two that fell were among the five traps beside F or Cl, so the level (+1/−1) may well be too high, there by 0.15 eV. In cells four times as large, relaxed again in r²SCAN at the lower cutoff and with no new search, 55 formation energies moved by 0.13 eV, and 39 levels by 0.12 (root mean squares; both about 9% of that gap). Those of charged added O, of two holes and of two trapped electrons moved by up to 0.5. At the same structures, 16 r²SCAN levels differed in VASP by 0.04 eV, and 47 formation energies by 0.08 (root mean squares; 3 and 6% of that gap). At 15 sites this defect's formation energy at +1 was higher there, by 0.13 eV (9%) on average, for a reason that we haven't traced. From each method's conduction edge, 27 two-electron levels of added O, and of N, F or Cl in an O's place, lay on average 0.60 eV higher in r²SCAN than in the RPA with G₀W₀'s edge, and 0.42 higher in HSE06 (20 and 14% of G₀W₀'s gap). DD-PBE0's and HISS's differed from the RPA's by 2 and 4% of it (root mean squares). No energy or level of this defect in an amorphous film was compared with a measurement, so those and their trends with composition are unchecked. In crystals, the enthalpies of making ZnCl₂, GaCl₃ and InCl₃ from their metals' oxides and Cl₂, with O₂ given off, were compared with measured ones, at 298 K and with r²SCAN's harmonic modes. HSE06's were 0.06 eV off for each Cl (a root mean square; 25% of these small enthalpies), within our bar of 0.2 eV, r²SCAN's 28%, DD-PBE0's 24% and HISS's 9%. HSE06's changes between metals were off by 12% of the measured changes, within our bar of 50%. None has dispersion, which would lower these open crystals, so errors may cancel there. HSE06's gap of amorphous InGaZnO₄ is 21% under measured ones, and DD-PBE0's and HISS's are 8 to 9% over."], "members": [{"member": "cell 1, site 100 (Ga3)", "r²SCAN": 1.03, "HSE06": 0.88, "DD-PBE0": 0.48, "HISS": 0.49, "HSE06, relaxed": 0.84}, {"member": "cell 3, site 72 (InGaZn2)", "r²SCAN": 0.79, "HSE06": 0.63, "DD-PBE0": 0.24, "HISS": 0.34, "HSE06, relaxed": 0.59}, {"member": "cell 4, site 88 (In2Ga)", "r²SCAN": 0.4, "HSE06": 0.27, "DD-PBE0": -0.11, "HISS": 0.01, "HSE06, relaxed": 0.24}, {"member": "cell 5, site 91 (InGaZn)", "note": "The bare vacancy is shallow in r²SCAN.", "r²SCAN": 0.84, "HSE06": 0.69, "DD-PBE0": 0.31, "HISS": 0.43, "HSE06, relaxed": 0.66}, {"member": "cell 6, site 88 (In2Zn2)", "r²SCAN": 0.52, "HSE06": 0.36, "DD-PBE0": -0.02, "HISS": 0.14, "HSE06, relaxed": 0.33}, {"member": "cell 7, site 114 (In3Zn)", "note": "The bare vacancy is shallow in r²SCAN.", "r²SCAN": 0.72, "HSE06": 0.54, "DD-PBE0": 0.17, "HISS": 0.29, "HSE06, relaxed": 0.5}, {"member": "cell 8, site 93 (In2GaZn)", "r²SCAN": 0.39, "HSE06": 0.31, "DD-PBE0": -0.06, "HISS": 0.1, "HSE06, relaxed": 0.28}], "agreement": {"margin": 0.05, "all methods": {"on_each_member's_sign": {"agree": 4, "disagree": 2, "too_close_to_tell": 1}, "on_each_pair's_order": {"agree": 17, "disagree": 0, "too_close_to_tell": 4}}, "HSE06 against r²SCAN": {"on_each_member's_sign": {"agree": 7, "disagree": 0}, "on_each_pair's_order": {"agree": 18, "disagree": 0, "too_close_to_tell": 3}, "mean_difference": -0.144, "mean_absolute_difference_as_percent_of_the_mean_size": 21.5, "mean_absolute_difference_in_changes_between_members_as_percent_of_their_mean_size": 12.1}, "DD-PBE0 against r²SCAN": {"on_each_member's_sign": {"agree": 4, "disagree": 2, "too_close_to_tell": 1}, "on_each_pair's_order": {"agree": 18, "disagree": 0, "too_close_to_tell": 3}, "mean_difference": -0.526, "mean_absolute_difference_as_percent_of_the_mean_size": 78.5, "mean_absolute_difference_in_changes_between_members_as_percent_of_their_mean_size": 13.0}, "HISS against r²SCAN": {"on_each_member's_sign": {"agree": 6, "disagree": 0, "too_close_to_tell": 1}, "on_each_pair's_order": {"agree": 17, "disagree": 0, "too_close_to_tell": 4}, "mean_difference": -0.413, "mean_absolute_difference_as_percent_of_the_mean_size": 61.6, "mean_absolute_difference_in_changes_between_members_as_percent_of_their_mean_size": 30.3}, "HSE06, relaxed against r²SCAN": {"on_each_member's_sign": {"agree": 7, "disagree": 0}, "on_each_pair's_order": {"agree": 18, "disagree": 0, "too_close_to_tell": 3}, "mean_difference": -0.179, "mean_absolute_difference_as_percent_of_the_mean_size": 26.7, "mean_absolute_difference_in_changes_between_members_as_percent_of_their_mean_size": 13.7}}}, {"quantity": "the energy of filling the same site's vacancy from ½Cl₂, from charge 0 to +1, with electrons at the conduction edge, in eV", "methods_and_checks": ["Plane-wave PAW DFT in our DFT code, in periodic amorphous cells of about 72 metal atoms that a learned potential quenched and r²SCAN relaxed. r²SCAN found the structures, and the hybrids are single points there. DD-PBE0 has 1/ε∞ of exact exchange, and HISS is a double range-separated hybrid. Each site is an O that was chosen at random, apart from its cell's others. \"HSE06, relaxed\" is no single point, but has each structure converged again in HSE06. At each charge DFT relaxed starting structures about the site. Where a first round of those gave a form of the wanted sort, with an even number of electrons, a learned potential proposed more. The lowest form of that sort was taken, which needn't be the lowest in the cell. Where hops were searched, it then settled, step by step, into any lower minimum that it reaches with its charge kept, either over less than 0.2 eV or, if that minimum is no hop away, by a way no higher than its lowest hop. The film wasn't annealed about it. At +1 it's the ion Cl⁻ at the chosen O's site, or within 2.5 Å of it. At −1, r²SCAN searched for a form that traps two further electrons on metals, of which one lies within 4.2 Å of that site or of the ion. Where there is none, or the level (+1/−1) lies over the conduction edge, it's a shallow donor as far as this search shows, and any such trap is at most metastable. Its starts had the ion at or beside its site, so that form and level are for an ion that has had no time to diffuse away. Parting into a neutral vacancy and a distant ion is often lower, and is estimated apart, where both were calculated. That adds the vacancy's formation energy to that of the added ion that is its cell's lowest in r²SCAN, with no interaction or barrier. Charge 0 wasn't searched, since all three traps of one electron that we tested gave it to the band in a larger cell. A formation energy has the Fermi level at the same method's conduction edge, counts Cl from ½Cl₂ and O from ½O₂ at rest, and has Kumagai and Oba's correction for a charge's images. A level (q/q′) is the Fermi level at which those charges' lowest forms tie. Unless they say otherwise, levels are counted from the same method's conduction edge in the perfect cell, with its atoms at rest, so a positive one is in the band. The valence edge is that cell's highest filled level, and a level under it means that the holes would rather be in the band. Two charges' forms may lie at different places, and what is calculated from both then includes the energy of that move. A site that has no such form, as one that traps nothing, has no value. At 30 sites of ten such defects in three compositions, r²SCAN's search was repeated with up to twice the starts and other random shakes. Of their 55 forms, 51 kept their energy within 0.05 eV. The other four differed by 0.3 to 0.5 eV (20 to 35% of r²SCAN's mean gap), two each way, so a search can miss a lower form. The two that fell were among the five traps beside F or Cl, so the level (+1/−1) may well be too high, there by 0.15 eV. In cells four times as large, relaxed again in r²SCAN at the lower cutoff and with no new search, 55 formation energies moved by 0.13 eV, and 39 levels by 0.12 (root mean squares; both about 9% of that gap). Those of charged added O, of two holes and of two trapped electrons moved by up to 0.5. At the same structures, 16 r²SCAN levels differed in VASP by 0.04 eV, and 47 formation energies by 0.08 (root mean squares; 3 and 6% of that gap). At 15 sites this defect's formation energy at +1 was higher there, by 0.13 eV (9%) on average, for a reason that we haven't traced. From each method's conduction edge, 27 two-electron levels of added O, and of N, F or Cl in an O's place, lay on average 0.60 eV higher in r²SCAN than in the RPA with G₀W₀'s edge, and 0.42 higher in HSE06 (20 and 14% of G₀W₀'s gap). DD-PBE0's and HISS's differed from the RPA's by 2 and 4% of it (root mean squares). No energy or level of this defect in an amorphous film was compared with a measurement, so those and their trends with composition are unchecked. In crystals, the enthalpies of making ZnCl₂, GaCl₃ and InCl₃ from their metals' oxides and Cl₂, with O₂ given off, were compared with measured ones, at 298 K and with r²SCAN's harmonic modes. HSE06's were 0.06 eV off for each Cl (a root mean square; 25% of these small enthalpies), within our bar of 0.2 eV, r²SCAN's 28%, DD-PBE0's 24% and HISS's 9%. HSE06's changes between metals were off by 12% of the measured changes, within our bar of 50%. None has dispersion, which would lower these open crystals, so errors may cancel there. HSE06's gap of amorphous InGaZnO₄ is 21% under measured ones, and DD-PBE0's and HISS's are 8 to 9% over."], "members": [{"member": "cell 1, site 100 (Ga3)", "r²SCAN": -2.48, "HSE06": -2.05, "DD-PBE0": -1.71, "HISS": -1.89, "HSE06, relaxed": -2.02}, {"member": "cell 3, site 72 (InGaZn2)", "r²SCAN": -2.6, "HSE06": -2.15, "DD-PBE0": -1.84, "HISS": -2.23, "HSE06, relaxed": -2.12}, {"member": "cell 4, site 88 (In2Ga)", "r²SCAN": -1.69, "HSE06": -1.24, "DD-PBE0": -0.93, "HISS": -1.28, "HSE06, relaxed": -1.21}, {"member": "cell 5, site 91 (InGaZn)", "note": "The bare vacancy is shallow in r²SCAN.", "r²SCAN": -2.82, "HSE06": -2.34, "DD-PBE0": -2.03, "HISS": -2.36, "HSE06, relaxed": -2.31}, {"member": "cell 6, site 88 (In2Zn2)", "r²SCAN": -1.82, "HSE06": -1.36, "DD-PBE0": -1.04, "HISS": -1.38, "HSE06, relaxed": -1.32}, {"member": "cell 7, site 114 (In3Zn)", "note": "The bare vacancy is shallow in r²SCAN.", "r²SCAN": -2.36, "HSE06": -1.86, "DD-PBE0": -1.56, "HISS": -1.9, "HSE06, relaxed": -1.8}, {"member": "cell 8, site 93 (In2GaZn)", "r²SCAN": -1.04, "HSE06": -0.58, "DD-PBE0": -0.27, "HISS": -0.59, "HSE06, relaxed": -0.54}], "agreement": {"margin": 0.05, "all methods": {"on_each_member's_sign": {"agree": 7, "disagree": 0}, "on_each_pair's_order": {"agree": 20, "disagree": 0, "too_close_to_tell": 1}}, "HSE06 against r²SCAN": {"on_each_member's_sign": {"agree": 7, "disagree": 0}, "on_each_pair's_order": {"agree": 21, "disagree": 0}, "mean_difference": 0.461, "mean_absolute_difference_as_percent_of_the_mean_size": 21.8, "mean_absolute_difference_in_changes_between_members_as_percent_of_their_mean_size": 3.6}, "DD-PBE0 against r²SCAN": {"on_each_member's_sign": {"agree": 7, "disagree": 0}, "on_each_pair's_order": {"agree": 21, "disagree": 0}, "mean_difference": 0.776, "mean_absolute_difference_as_percent_of_the_mean_size": 36.7, "mean_absolute_difference_in_changes_between_members_as_percent_of_their_mean_size": 2.4}, "HISS against r²SCAN": {"on_each_member's_sign": {"agree": 7, "disagree": 0}, "on_each_pair's_order": {"agree": 20, "disagree": 0, "too_close_to_tell": 1}, "mean_difference": 0.454, "mean_absolute_difference_as_percent_of_the_mean_size": 21.5, "mean_absolute_difference_in_changes_between_members_as_percent_of_their_mean_size": 10.0}, "HSE06, relaxed against r²SCAN": {"on_each_member's_sign": {"agree": 7, "disagree": 0}, "on_each_pair's_order": {"agree": 21, "disagree": 0}, "mean_difference": 0.499, "mean_absolute_difference_as_percent_of_the_mean_size": 23.6, "mean_absolute_difference_in_changes_between_members_as_percent_of_their_mean_size": 4.9}}}, {"quantity": "the energy of filling the same site's vacancy from ½Cl₂, from charge +2 to +1, with electrons at the conduction edge, in eV", "methods_and_checks": ["Plane-wave PAW DFT in our DFT code, in periodic amorphous cells of about 72 metal atoms that a learned potential quenched and r²SCAN relaxed. r²SCAN found the structures, and the hybrids are single points there. DD-PBE0 has 1/ε∞ of exact exchange, and HISS is a double range-separated hybrid. Each site is an O that was chosen at random, apart from its cell's others. \"HSE06, relaxed\" is no single point, but has each structure converged again in HSE06. At each charge DFT relaxed starting structures about the site. Where a first round of those gave a form of the wanted sort, with an even number of electrons, a learned potential proposed more. The lowest form of that sort was taken, which needn't be the lowest in the cell. Where hops were searched, it then settled, step by step, into any lower minimum that it reaches with its charge kept, either over less than 0.2 eV or, if that minimum is no hop away, by a way no higher than its lowest hop. The film wasn't annealed about it. At +1 it's the ion Cl⁻ at the chosen O's site, or within 2.5 Å of it. At −1, r²SCAN searched for a form that traps two further electrons on metals, of which one lies within 4.2 Å of that site or of the ion. Where there is none, or the level (+1/−1) lies over the conduction edge, it's a shallow donor as far as this search shows, and any such trap is at most metastable. Its starts had the ion at or beside its site, so that form and level are for an ion that has had no time to diffuse away. Parting into a neutral vacancy and a distant ion is often lower, and is estimated apart, where both were calculated. That adds the vacancy's formation energy to that of the added ion that is its cell's lowest in r²SCAN, with no interaction or barrier. Charge 0 wasn't searched, since all three traps of one electron that we tested gave it to the band in a larger cell. A formation energy has the Fermi level at the same method's conduction edge, counts Cl from ½Cl₂ and O from ½O₂ at rest, and has Kumagai and Oba's correction for a charge's images. A level (q/q′) is the Fermi level at which those charges' lowest forms tie. Unless they say otherwise, levels are counted from the same method's conduction edge in the perfect cell, with its atoms at rest, so a positive one is in the band. The valence edge is that cell's highest filled level, and a level under it means that the holes would rather be in the band. Two charges' forms may lie at different places, and what is calculated from both then includes the energy of that move. A site that has no such form, as one that traps nothing, has no value. At 30 sites of ten such defects in three compositions, r²SCAN's search was repeated with up to twice the starts and other random shakes. Of their 55 forms, 51 kept their energy within 0.05 eV. The other four differed by 0.3 to 0.5 eV (20 to 35% of r²SCAN's mean gap), two each way, so a search can miss a lower form. The two that fell were among the five traps beside F or Cl, so the level (+1/−1) may well be too high, there by 0.15 eV. In cells four times as large, relaxed again in r²SCAN at the lower cutoff and with no new search, 55 formation energies moved by 0.13 eV, and 39 levels by 0.12 (root mean squares; both about 9% of that gap). Those of charged added O, of two holes and of two trapped electrons moved by up to 0.5. At the same structures, 16 r²SCAN levels differed in VASP by 0.04 eV, and 47 formation energies by 0.08 (root mean squares; 3 and 6% of that gap). At 15 sites this defect's formation energy at +1 was higher there, by 0.13 eV (9%) on average, for a reason that we haven't traced. From each method's conduction edge, 27 two-electron levels of added O, and of N, F or Cl in an O's place, lay on average 0.60 eV higher in r²SCAN than in the RPA with G₀W₀'s edge, and 0.42 higher in HSE06 (20 and 14% of G₀W₀'s gap). DD-PBE0's and HISS's differed from the RPA's by 2 and 4% of it (root mean squares). No energy or level of this defect in an amorphous film was compared with a measurement, so those and their trends with composition are unchecked. In crystals, the enthalpies of making ZnCl₂, GaCl₃ and InCl₃ from their metals' oxides and Cl₂, with O₂ given off, were compared with measured ones, at 298 K and with r²SCAN's harmonic modes. HSE06's were 0.06 eV off for each Cl (a root mean square; 25% of these small enthalpies), within our bar of 0.2 eV, r²SCAN's 28%, DD-PBE0's 24% and HISS's 9%. HSE06's changes between metals were off by 12% of the measured changes, within our bar of 50%. None has dispersion, which would lower these open crystals, so errors may cancel there. HSE06's gap of amorphous InGaZnO₄ is 21% under measured ones, and DD-PBE0's and HISS's are 8 to 9% over."], "members": [{"member": "cell 1, site 100 (Ga3)", "r²SCAN": -0.57, "HSE06": -0.46, "DD-PBE0": -0.92, "HISS": -0.99, "HSE06, relaxed": -0.52}, {"member": "cell 3, site 72 (InGaZn2)", "r²SCAN": -1.9, "HSE06": -1.77, "DD-PBE0": -2.23, "HISS": -2.43, "HSE06, relaxed": -1.79}, {"member": "cell 4, site 88 (In2Ga)", "r²SCAN": -1.39, "HSE06": -1.37, "DD-PBE0": -1.87, "HISS": -2.25, "HSE06, relaxed": -1.38}, {"member": "cell 5, site 91 (InGaZn)", "r²SCAN": -2.56, "HSE06": -2.52, "DD-PBE0": -2.99, "HISS": -3.19, "HSE06, relaxed": -2.55}, {"member": "cell 6, site 88 (In2Zn2)", "r²SCAN": -1.8, "HSE06": -1.78, "DD-PBE0": -2.26, "HISS": -2.48}, {"member": "cell 7, site 114 (In3Zn)", "r²SCAN": -1.29, "HSE06": -1.26, "DD-PBE0": -1.74, "HISS": -1.96, "HSE06, relaxed": -1.29}, {"member": "cell 8, site 93 (In2GaZn)", "r²SCAN": -2.3, "HSE06": -2.22, "DD-PBE0": -2.68, "HISS": -2.85, "HSE06, relaxed": -2.25}], "agreement": {"margin": 0.05, "all methods": {"on_each_member's_sign": {"agree": 7, "disagree": 0}, "on_each_pair's_order": {"agree": 20, "disagree": 0, "too_close_to_tell": 1}}, "HSE06 against r²SCAN": {"on_each_member's_sign": {"agree": 7, "disagree": 0}, "on_each_pair's_order": {"agree": 20, "disagree": 0, "too_close_to_tell": 1}, "mean_difference": 0.0614, "mean_absolute_difference_as_percent_of_the_mean_size": 3.6, "mean_absolute_difference_in_changes_between_members_as_percent_of_their_mean_size": 6.6}, "DD-PBE0 against r²SCAN": {"on_each_member's_sign": {"agree": 7, "disagree": 0}, "on_each_pair's_order": {"agree": 20, "disagree": 0, "too_close_to_tell": 1}, "mean_difference": -0.411, "mean_absolute_difference_as_percent_of_the_mean_size": 24.4, "mean_absolute_difference_in_changes_between_members_as_percent_of_their_mean_size": 8.7}, "HISS against r²SCAN": {"on_each_member's_sign": {"agree": 7, "disagree": 0}, "on_each_pair's_order": {"agree": 20, "disagree": 0, "too_close_to_tell": 1}, "mean_difference": -0.62, "mean_absolute_difference_as_percent_of_the_mean_size": 36.7, "mean_absolute_difference_in_changes_between_members_as_percent_of_their_mean_size": 20.5}, "HSE06, relaxed against r²SCAN": {"on_each_member's_sign": {"agree": 6, "disagree": 0}, "on_each_pair's_order": {"agree": 15, "disagree": 0}, "mean_difference": 0.0383, "mean_absolute_difference_as_percent_of_the_mean_size": 2.3, "mean_absolute_difference_in_changes_between_members_as_percent_of_their_mean_size": 5.3}}}, {"quantity": "the barrier of the lowest hop found at charge +1 (Cl changes places with an O), in eV", "methods_and_checks": ["Plane-wave PAW DFT in our DFT code, in periodic amorphous cells of about 72 metal atoms that a learned potential quenched and r²SCAN relaxed. r²SCAN found the structures, and the hybrids are single points there. DD-PBE0 has 1/ε∞ of exact exchange, and HISS is a double range-separated hybrid. Each site is an O that was chosen at random, apart from its cell's others. \"HSE06, relaxed\" is no single point, but has each structure converged again in HSE06. At each charge DFT relaxed starting structures about the site. Where a first round of those gave a form of the wanted sort, with an even number of electrons, a learned potential proposed more. The lowest form of that sort was taken, which needn't be the lowest in the cell. Where hops were searched, it then settled, step by step, into any lower minimum that it reaches with its charge kept, either over less than 0.2 eV or, if that minimum is no hop away, by a way no higher than its lowest hop. The film wasn't annealed about it. At +1 it's the ion Cl⁻ at the chosen O's site, or within 2.5 Å of it. At −1, r²SCAN searched for a form that traps two further electrons on metals, of which one lies within 4.2 Å of that site or of the ion. Where there is none, or the level (+1/−1) lies over the conduction edge, it's a shallow donor as far as this search shows, and any such trap is at most metastable. Its starts had the ion at or beside its site, so that form and level are for an ion that has had no time to diffuse away. Parting into a neutral vacancy and a distant ion is often lower, and is estimated apart, where both were calculated. That adds the vacancy's formation energy to that of the added ion that is its cell's lowest in r²SCAN, with no interaction or barrier. Charge 0 wasn't searched, since all three traps of one electron that we tested gave it to the band in a larger cell. A hop moves the defect by over 1.5 Å, or changes which anions are bonded to each other. It keeps its charge all the way, and in r²SCAN has a barrier back of at least 0.15 eV. Ways on which the charge leaves for a band weren't aimed at, and don't count. A move of under 2.5 Å counts only if the ion both loses a metal and gains one. Changing places with an O was hardly searched. A hop may only cross the void that it's in, and leaving that can take several times as much, so the lowest doesn't show how mobile it is. Its hops were aimed at places between the film's atoms. Most leave its own site vacant, though an O may move in. Those by way of a second vacancy, which may be far lower, weren't searched. A hop's barrier is r²SCAN's highest saddle over the start, with no zero-point energy or correction for images. Where it has several, those within 0.1 eV of that one were tested too, and some lower ones, as where its prefactor is large. Its rate adds the waiting time over any of them that lengthens the wait by a quarter or more in some method. An untested one may still be the slowest. A rate is along that one way, and counts no time in any minimum but the start. A hop's end may fall further. A single hop may be undone, so these aren't the activation energies of diffusion. A hop is a site's lowest of its sort in r²SCAN, even where the defect would sooner ionise. A site has no value where none of that sort was converged, and may have none where its search suggests a lower one, so those that have one needn't be typical. Nor has it one in a method in which the hop is shallow, with a filled level at its start or a counted saddle over the conduction edge or within 0.3 eV of it. Of a site's hops that end with the same sort of bonds among anions, only the lowest counts, and none does where a lower way was left unjoined. At 14 sites of seven such defects in two compositions, r²SCAN's search was repeated with about twice the starts and paths. Two, of F and Cl in an O's place, found lower starts and hadn't ended. Of the others' 14 lowest barriers, eight stayed within 0.05 eV, and six fell, by 3 to 23%, so a lower hop is often missed. Converged again in cells four times as large, in r²SCAN at the lower cutoff, 13 barriers moved by 0.06 eV (root mean square; 4% of their mean), and one of them by about 20%. Another, which moves 26 atoms, didn't converge there. At the same structures, 94 r²SCAN barriers, none of them O₂'s, differed in VASP by 0.05 eV (root mean square; 4% of their mean), and the oxide ion's by 9%. Against the RPA at the same structures, 131 barriers of F, Cl, N₂ and the oxide ion differed by 8% in r²SCAN, 4% in HSE06, 5% in DD-PBE0 and 14% in HISS (root mean squares, over their mean of 1.3 eV). These defects' prefactors weren't tested, and nor was the harmonic approximation. We know of no measured barrier or rate that is surely this defect's, so these values are unchecked."], "members": [{"member": "cell 2, site 92 (In2Zn)", "note": "Its own metals are InZn. Its defect led to a lower form of the cell. It starts from a lower form than the first search's, into which it settled.", "r²SCAN": 2.4, "HSE06": 2.6, "DD-PBE0": 2.64, "HISS": 2.84, "HSE06, relaxed": 2.55}, {"member": "cell 8, site 93 (In2GaZn)", "r²SCAN": 2.06, "HSE06": 2.14, "DD-PBE0": 2.16, "HISS": 2.26}], "agreement": {"margin": 0.05, "all methods": {"on_each_member's_sign": {"agree": 2, "disagree": 0}, "on_each_pair's_order": {"agree": 1, "disagree": 0}}, "HSE06 against r²SCAN": {"on_each_member's_sign": {"agree": 2, "disagree": 0}, "on_each_pair's_order": {"agree": 1, "disagree": 0}, "mean_difference": 0.14, "mean_absolute_difference_as_percent_of_the_mean_size": 6.3, "mean_absolute_difference_in_changes_between_members_as_percent_of_their_mean_size": 35.3}, "DD-PBE0 against r²SCAN": {"on_each_member's_sign": {"agree": 2, "disagree": 0}, "on_each_pair's_order": {"agree": 1, "disagree": 0}, "mean_difference": 0.17, "mean_absolute_difference_as_percent_of_the_mean_size": 7.6, "mean_absolute_difference_in_changes_between_members_as_percent_of_their_mean_size": 41.2}, "HISS against r²SCAN": {"on_each_member's_sign": {"agree": 2, "disagree": 0}, "on_each_pair's_order": {"agree": 1, "disagree": 0}, "mean_difference": 0.32, "mean_absolute_difference_as_percent_of_the_mean_size": 14.3, "mean_absolute_difference_in_changes_between_members_as_percent_of_their_mean_size": 70.6}}}, {"quantity": "the barrier of the lowest hop found at charge +1 (Cl moves to another place), in eV", "methods_and_checks": ["Plane-wave PAW DFT in our DFT code, in periodic amorphous cells of about 72 metal atoms that a learned potential quenched and r²SCAN relaxed. r²SCAN found the structures, and the hybrids are single points there. DD-PBE0 has 1/ε∞ of exact exchange, and HISS is a double range-separated hybrid. Each site is an O that was chosen at random, apart from its cell's others. \"HSE06, relaxed\" is no single point, but has each structure converged again in HSE06. At each charge DFT relaxed starting structures about the site. Where a first round of those gave a form of the wanted sort, with an even number of electrons, a learned potential proposed more. The lowest form of that sort was taken, which needn't be the lowest in the cell. Where hops were searched, it then settled, step by step, into any lower minimum that it reaches with its charge kept, either over less than 0.2 eV or, if that minimum is no hop away, by a way no higher than its lowest hop. The film wasn't annealed about it. At +1 it's the ion Cl⁻ at the chosen O's site, or within 2.5 Å of it. At −1, r²SCAN searched for a form that traps two further electrons on metals, of which one lies within 4.2 Å of that site or of the ion. Where there is none, or the level (+1/−1) lies over the conduction edge, it's a shallow donor as far as this search shows, and any such trap is at most metastable. Its starts had the ion at or beside its site, so that form and level are for an ion that has had no time to diffuse away. Parting into a neutral vacancy and a distant ion is often lower, and is estimated apart, where both were calculated. That adds the vacancy's formation energy to that of the added ion that is its cell's lowest in r²SCAN, with no interaction or barrier. Charge 0 wasn't searched, since all three traps of one electron that we tested gave it to the band in a larger cell. A hop moves the defect by over 1.5 Å, or changes which anions are bonded to each other. It keeps its charge all the way, and in r²SCAN has a barrier back of at least 0.15 eV. Ways on which the charge leaves for a band weren't aimed at, and don't count. A move of under 2.5 Å counts only if the ion both loses a metal and gains one. Changing places with an O was hardly searched. A hop may only cross the void that it's in, and leaving that can take several times as much, so the lowest doesn't show how mobile it is. Its hops were aimed at places between the film's atoms. Most leave its own site vacant, though an O may move in. Those by way of a second vacancy, which may be far lower, weren't searched. A hop's barrier is r²SCAN's highest saddle over the start, with no zero-point energy or correction for images. Where it has several, those within 0.1 eV of that one were tested too, and some lower ones, as where its prefactor is large. Its rate adds the waiting time over any of them that lengthens the wait by a quarter or more in some method. An untested one may still be the slowest. A rate is along that one way, and counts no time in any minimum but the start. A hop's end may fall further. A single hop may be undone, so these aren't the activation energies of diffusion. A hop is a site's lowest of its sort in r²SCAN, even where the defect would sooner ionise. A site has no value where none of that sort was converged, and may have none where its search suggests a lower one, so those that have one needn't be typical. Nor has it one in a method in which the hop is shallow, with a filled level at its start or a counted saddle over the conduction edge or within 0.3 eV of it. Of a site's hops that end with the same sort of bonds among anions, only the lowest counts, and none does where a lower way was left unjoined. At 14 sites of seven such defects in two compositions, r²SCAN's search was repeated with about twice the starts and paths. Two, of F and Cl in an O's place, found lower starts and hadn't ended. Of the others' 14 lowest barriers, eight stayed within 0.05 eV, and six fell, by 3 to 23%, so a lower hop is often missed. Converged again in cells four times as large, in r²SCAN at the lower cutoff, 13 barriers moved by 0.06 eV (root mean square; 4% of their mean), and one of them by about 20%. Another, which moves 26 atoms, didn't converge there. At the same structures, 94 r²SCAN barriers, none of them O₂'s, differed in VASP by 0.05 eV (root mean square; 4% of their mean), and the oxide ion's by 9%. Against the RPA at the same structures, 131 barriers of F, Cl, N₂ and the oxide ion differed by 8% in r²SCAN, 4% in HSE06, 5% in DD-PBE0 and 14% in HISS (root mean squares, over their mean of 1.3 eV). These defects' prefactors weren't tested, and nor was the harmonic approximation. We know of no measured barrier or rate that is surely this defect's, so these values are unchecked."], "members": [{"member": "cell 3, site 72 (InGaZn2)", "note": "Its own metals are InGaZn.", "r²SCAN": 1.99, "HSE06": 2.06, "DD-PBE0": 2.1, "HISS": 2.32, "HSE06, relaxed": 2.06}, {"member": "cell 4, site 88 (In2Ga)", "r²SCAN": 0.96, "HSE06": 1.04, "DD-PBE0": 1.05, "HISS": 1.11, "HSE06, relaxed": 1.03}, {"member": "cell 5, site 91 (InGaZn)", "note": "Its own metals are InZn.", "r²SCAN": 2.11, "HSE06": 2.28, "DD-PBE0": 2.31, "HISS": 2.49, "HSE06, relaxed": 2.29}, {"member": "cell 6, site 88 (In2Zn2)", "r²SCAN": 1.02, "HSE06": 1.06, "DD-PBE0": 1.07, "HISS": 1.14}, {"member": "cell 7, site 114 (In3Zn)", "r²SCAN": 2.14, "HSE06": 2.13, "DD-PBE0": 2.14, "HISS": 2.16, "HSE06, relaxed": 2.13}], "agreement": {"margin": 0.05, "all methods": {"on_each_member's_sign": {"agree": 5, "disagree": 0}, "on_each_pair's_order": {"agree": 7, "disagree": 1, "too_close_to_tell": 2}}, "HSE06 against r²SCAN": {"on_each_member's_sign": {"agree": 5, "disagree": 0}, "on_each_pair's_order": {"agree": 8, "disagree": 0, "too_close_to_tell": 2}, "mean_difference": 0.07, "mean_absolute_difference_as_percent_of_the_mean_size": 4.5, "mean_absolute_difference_in_changes_between_members_as_percent_of_their_mean_size": 11.6}, "DD-PBE0 against r²SCAN": {"on_each_member's_sign": {"agree": 5, "disagree": 0}, "on_each_pair's_order": {"agree": 7, "disagree": 0, "too_close_to_tell": 3}, "mean_difference": 0.09, "mean_absolute_difference_as_percent_of_the_mean_size": 5.5, "mean_absolute_difference_in_changes_between_members_as_percent_of_their_mean_size": 13.3}, "HISS against r²SCAN": {"on_each_member's_sign": {"agree": 5, "disagree": 0}, "on_each_pair's_order": {"agree": 7, "disagree": 1, "too_close_to_tell": 2}, "mean_difference": 0.2, "mean_absolute_difference_as_percent_of_the_mean_size": 12.2, "mean_absolute_difference_in_changes_between_members_as_percent_of_their_mean_size": 27.0}, "HSE06, relaxed against r²SCAN": {"on_each_member's_sign": {"agree": 4, "disagree": 0}, "on_each_pair's_order": {"agree": 5, "disagree": 0, "too_close_to_tell": 1}, "mean_difference": 0.0775, "mean_absolute_difference_as_percent_of_the_mean_size": 4.6, "mean_absolute_difference_in_changes_between_members_as_percent_of_their_mean_size": 15.6}}}]}